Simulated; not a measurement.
{"formula": "ScAsTe", "space_group": "Pnma", "property": "Bader charges", "method": {"name": "r²SCAN, with Bader's analysis of the density", "program": "our DFT code", "known_error": "In our tests on over 100 crystals, our DFT code's and VASP's mean charges of an element differed by 0.01 e in the median, and by about 0.3 e at most, in perchlorates, where our DFT code's match a calculation with all the electrons."}, "notes": ["A Bader charge is not an oxidation state: in a salt it's usually smaller, and in an alloy it also counts how the atoms share the space.", "Our own script averages the atoms' charges, and gives any maximum of the density on a bond between two like atoms of a non-metal or metalloid to those atoms.", "The values leave out spin–orbit coupling.", "The remaining notes are on the crystal's structure and ground state.", "The ground state's two gaps alone don't show whether spin–orbit coupling has inverted the bands."], "caution": "The crystal's structure or ground state is in some doubt; see the notes after the results.", "structure": {"cell": {"a": 7.244, "b": 3.924, "c": 9.496}, "sites": [["Sc", "4c", 0.2366, 0.25, 0.1586], ["As", "4c", 0.1012, 0.25, 0.4589], ["Te", "4c", 0.0787, 0.25, 0.8505]], "relaxed_in": "r²SCAN", "starting_structure": "a calculated one from the Alexandria database"}, "values": {"mean_charges_e": {"Sc": 1.64, "As": -0.62, "Te": -1.02}, "mean_basin_volumes_Å3": {"Sc": 11.5, "As": 23.2, "Te": 32.8}}, "ground_state": {"method": "r²SCAN", "program": "our DFT code", "energy_above_hull_meV_per_atom": 53, "magnetic_order": "none"}, "notes_on_the_results": {"notes": ["The remaining notes are on the crystal's structure and ground state.", "In r²SCAN, a gap as narrow as this crystal's is often half the real one, or less."]}, "run_times": {"this_property": ["Our DFT code, r²SCAN single point with Bader charges (12 atoms, 144 k-points): 22 s on 4 vCPUs (AMD EPYC)."]}}